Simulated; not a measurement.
{"material": "amorphous Si₆₂Al₃₂Sr₆ oxide", "family": "silicate glasses and oxynitrides", "design": {"base": "Si", "second": "Al", "second_percent": 32, "third": "Sr", "third_percent": 6, "fourth": null, "fourth_percent": 0, "nitrogen": 0}, "nominal_atomic_percent": {"Al": 11.51, "O": 64.03, "Si": 22.3, "Sr": 2.16}, "method": "One cell of this glass, which learned potentials quenched from the melt and DFT then relaxed. One cell's values scatter about the glass's. Springs kept the hot anions from pairing. So fast a quench leaves more disorder than a real glass has, and the composition may really crystallise or unmix. VASP then calculated the cells in r²SCAN+rVV10 at one k-point, without spin. A cell counts as relaxed if no force is over 0.15 eV/Å. A learned potential proposes how the ions follow a strain or a field, and directions in which it slides are pinned. That can leave one cell's modulus a fifth too high. The moduli are Voigt's averages, an upper bound. Neighbours are counted within 1.32 times the cation's usual distance to its three nearest anions, and their means are over the cations. The mean bond length averages each kind of bond's median. The formation energy is from the elements' crystals and molecules, whose runs had their own cutoff and k-meshes, with no correction. The electrons' responses are plain r²SCAN's. The spectrum is of independent electrons on a finer mesh, with the empty bands raised by HSE06's shift. Tauc's line is fitted where α is 30,000 to 200,000 per cm, and no gap is given where it ends well below the cells' lowest transitions. The index is at 633 nm, from ε∞ in a finite field, with that spectrum's dispersion.", "check_against_measurements": {"summary": "Against measurements on dense films and bulk glasses of oxides and oxynitrides, this method's mean error, and its root-mean-square error in a change, were: density 1% low and 5% (45 cases); Young's modulus 18% low and 21% (29 cases); index 1% high and 3% (34 cases); dielectric constant κ 3% low and 37% (76 cases); Tauc gap 13% low and 23% (31 cases, and 1 with no value). Over amorphous materials of all sorts, they were 1% high and 2% for 50 bond lengths, and 1% high and 13% for 53 coordination numbers. No formation energy or thermal conductivity was compared.", "properties": {"density": {"bar": "met", "least_change_taken_as_resolved": "12%"}, "Young's modulus": {"bar": "missed, with an error in a change of 21% (23% among films), against a bar of 11% and 64% for predicting no change", "least_change_taken_as_resolved": "26%"}, "refractive index": {"bar": "missed, with an error in a change of 4.1% among films, against a bar of 3.5% and 19% for predicting no change", "least_change_taken_as_resolved": "7%"}, "dielectric constant κ": {"bar": "missed, with an error in a change of 37% (45% among films), against a bar of 15% and 90% for predicting no change", "least_change_taken_as_resolved": "57%"}, "Tauc gap": {"bar": "missed, with an error in a change of 23%, against a bar of 9% and 39% for predicting no change", "least_change_taken_as_resolved": "26%"}, "mean bond length": {"bar": "missed, with an error in a change of 2.7% among films, against a bar of 2% and 22% for predicting no change", "least_change_taken_as_resolved": "4%"}, "mean coordination number": {"bar": "missed, with an error in a change of 13% (15% among films), against a bar of 10% and 69% for predicting no change", "least_change_taken_as_resolved": "17%"}}}, "atoms_in_the_cell": {"Al": 12, "O": 66, "Si": 23, "Sr": 2}, "density_g_per_cm3": 2.471, "youngs_modulus_gpa": 55.011, "mean_coordination": 4.27, "mean_bond_length_angstrom": 1.785, "formation_energy_ev_per_atom": -3.038, "static_dielectric_constant": 4.834, "refractive_index": 1.509, "tauc_gap_ev": 6.478, "bulk_modulus_gpa": 44.471, "shear_modulus_gpa": 21.259, "electronic_dielectric_constant": 2.25, "hse06_gap_between_levels_at_gamma_ev": 5.772, "failures": [], "structure_from_the_learned_potential": {"cubic_cell_side_angstrom": 11.404, "positions_angstrom": {"Al": [[10.012, 6.953, 2.717], [7.678, 0.422, 5.17], [0.973, 8.145, 4.393], [8.646, 5.32, 5.417], [10.328, 7.026, 10.808], [7.305, 1.268, 8.084], [1.111, 3.956, 2.815], [10.373, 3.804, 6.679], [3.399, 5.233, 7.295], [9.895, 0.655, 6.497], [3.523, 2.985, 5.763], [7.808, 0.587, 11.037]], "O": [[9.086, 6.876, 9.591], [4.32, 8.18, 11.259], [7.639, 1.617, 0.989], [2.048, 9.385, 3.888], [0.221, 6.342, 9.938], [6.83, 6.284, 2.224], [10.064, 5.976, 1.094], [4.223, 10.754, 9.392], [0.264, 10.321, 2.17], [5.041, 0.784, 2.756], [0.957, 2.593, 3.864], [8.337, 1.413, 9.506], [1.673, 6.964, 5.438], [2.273, 5.632, 11.244], [7.186, 1.664, 4.047], [4.955, 4.45, 9.563], [0.673, 0.15, 4.539], [9.392, 3.795, 5.147], [0.219, 7.743, 2.691], [2.815, 4.668, 5.583], [4.83, 6.034, 6.891], [9.935, 3.91, 10.813], [9.648, 7.773, 7.106], [6.112, 0.081, 10.596], [6.398, 8.641, 3.342], [4.171, 1.987, 9.812], [10.142, 11.381, 8.097], [9.371, 0.105, 4.901], [6.101, 3.242, 2.387], [6.425, 10.65, 5.118], [9.218, 10.986, 10.76], [4.78, 2.829, 4.564], [3.868, 3.451, 7.482], [10.25, 3.17, 8.282], [10.951, 8.84, 5.076], [6.796, 8.53, 0.745], [10.775, 8.461, 0.284], [2.675, 4.439, 2.22], [8.26, 8.841, 5.21], [6.221, 6.461, 10.559], [6.207, 8.897, 9.618], [6.153, 2.505, 8.154], [0.414, 4.736, 6.457], [0.978, 3.809, 9.825], [8.8, 8.096, 2.369], [2.489, 0.282, 2.699], [8.209, 1.32, 6.646], [4.653, 5.035, 0.735], [6.952, 5.772, 5.375], [10.953, 1.543, 10.146], [9.143, 5.317, 7.157], [0.644, 5.262, 3.843], [6.61, 11.053, 8.059], [11.217, 3.626, 1.709], [3.775, 0.471, 0.485], [4.125, 9.719, 1.95], [5.822, 8.135, 5.835], [11.099, 1.933, 6.09], [3.415, 6.96, 1.946], [6.819, 3.924, 11.308], [9.582, 6.647, 4.555], [8.673, 3.825, 1.788], [7.219, 6.909, 7.764], [1.916, 8.791, 0.841], [2.418, 5.681, 8.588], [2.407, 1.709, 5.885]], "Si": [[3.443, 8.443, 1.192], [10.003, 4.335, 0.951], [6.701, 9.101, 4.865], [1.28, 5.415, 5.316], [7.23, 7.823, 2.182], [1.355, 10.717, 3.341], [7.275, 3.165, 1.247], [5.681, 4.999, 10.9], [6.212, 6.716, 6.524], [3.894, 11.328, 2.021], [1.008, 1.62, 5.139], [9.819, 0.52, 9.566], [0.394, 8.865, 1.423], [5.737, 2.054, 3.494], [5.82, 10.378, 9.227], [9.635, 8.102, 5.522], [10.91, 3.131, 9.721], [5.906, 7.989, 10.934], [8.822, 6.698, 8.027], [4.447, 0.559, 10.467], [4.822, 3.059, 8.763], [3.163, 5.512, 1.136], [1.465, 5.382, 9.834]], "Sr": [[5.176, 5.431, 3.57], [9.742, 2.073, 3.449]]}}, "structure_relaxed_by_dft": {"cubic_cell_side_angstrom": 11.394, "positions_angstrom": {"Al": [[9.992, 6.962, 2.712], [7.676, 0.423, 5.168], [0.972, 8.127, 4.387], [8.625, 5.304, 5.4], [10.3, 7.026, 10.805], [7.313, 1.291, 8.078], [1.118, 3.947, 2.812], [10.348, 3.782, 6.668], [3.387, 5.223, 7.296], [9.894, 0.642, 6.491], [3.524, 2.985, 5.76], [7.807, 0.552, 11.039]], "O": [[9.063, 6.863, 9.586], [4.322, 8.167, 11.246], [7.635, 1.608, 0.981], [2.048, 9.365, 3.88], [0.204, 6.33, 9.95], [6.857, 6.292, 2.218], [10.035, 5.983, 1.098], [4.215, 10.757, 9.367], [0.263, 10.311, 2.169], [5.04, 0.784, 2.759], [0.948, 2.586, 3.858], [8.331, 1.391, 9.51], [1.658, 6.954, 5.45], [2.27, 5.623, 11.239], [7.188, 1.667, 4.046], [4.95, 4.469, 9.552], [0.674, 0.143, 4.547], [9.377, 3.78, 5.132], [0.222, 7.73, 2.683], [2.804, 4.66, 5.588], [4.818, 6.023, 6.903], [9.909, 3.908, 10.805], [9.65, 7.749, 7.096], [6.11, 0.072, 10.585], [6.393, 8.644, 3.336], [4.209, 2.0, 9.804], [10.143, 11.361, 8.089], [9.366, 0.083, 4.9], [6.094, 3.24, 2.375], [6.419, 10.646, 5.121], [9.222, 10.952, 10.761], [4.782, 2.834, 4.561], [3.868, 3.45, 7.475], [10.225, 3.161, 8.276], [10.936, 8.823, 5.061], [6.793, 8.543, 0.742], [10.756, 8.462, 0.28], [2.687, 4.428, 2.228], [8.234, 8.814, 5.228], [6.246, 6.463, 10.555], [6.204, 8.897, 9.594], [6.178, 2.545, 8.139], [0.397, 4.718, 6.448], [0.968, 3.801, 9.826], [8.804, 8.13, 2.372], [2.484, 0.282, 2.701], [8.217, 1.322, 6.639], [4.661, 5.042, 0.74], [6.932, 5.764, 5.365], [10.934, 1.542, 10.152], [9.12, 5.299, 7.143], [0.647, 5.254, 3.837], [6.605, 11.07, 8.044], [11.214, 3.636, 1.701], [3.777, 0.476, 0.485], [4.125, 9.712, 1.947], [5.788, 8.125, 5.821], [11.084, 1.932, 6.087], [3.417, 6.955, 1.951], [6.818, 3.917, 11.287], [9.562, 6.634, 4.538], [8.666, 3.818, 1.792], [7.21, 6.914, 7.743], [1.915, 8.778, 0.835], [2.4, 5.674, 8.583], [2.409, 1.709, 5.883]], "Si": [[3.443, 8.435, 1.19], [9.992, 4.339, 0.951], [6.681, 9.093, 4.864], [1.272, 5.403, 5.318], [7.237, 7.838, 2.177], [1.354, 10.702, 3.344], [7.273, 3.157, 1.238], [5.686, 5.006, 10.889], [6.192, 6.709, 6.514], [3.891, 11.321, 2.021], [1.007, 1.617, 5.14], [9.819, 0.502, 9.564], [0.393, 8.856, 1.417], [5.737, 2.057, 3.49], [5.809, 10.377, 9.201], [9.621, 8.086, 5.514], [10.887, 3.127, 9.717], [5.91, 7.991, 10.916], [8.809, 6.683, 8.018], [4.443, 0.562, 10.455], [4.836, 3.079, 8.749], [3.164, 5.505, 1.139], [1.455, 5.376, 9.834]], "Sr": [[5.178, 5.444, 3.543], [9.747, 2.053, 3.435]]}}, "run_times": ["melt and quench on the learned potential PET-MAD-S 1.6 (with VASP's single points, to correct its pressure), 6 runs (103 to 105 atoms): 5,933 to 6,843 s each on 4 vCPUs (AMD EPYC).", "r²SCAN+rVV10 relaxation in VASP, 6 runs (103 to 105 atoms): 265 to 1,291 s each on 16 vCPUs (AMD EPYC, Intel Xeon).", "r²SCAN response to a field in VASP, 4 runs (103 atoms): 828 to 1,537 s each on 16 vCPUs (AMD EPYC, Intel Xeon).", "r²SCAN response to a field in VASP (again, by damped steps, as the Born charges had missed their sum rule), 2 runs (103 atoms): 1,850 to 2,104 s each on 16 vCPUs (AMD EPYC).", "r²SCAN+rVV10 force constants in VASP, 4 runs (103 atoms): 561 to 747 s each on 16 vCPUs (AMD EPYC, Intel Xeon).", "r²SCAN+rVV10 elastic constants in VASP, 6 runs (103 to 105 atoms): 858 to 1,340 s each on 16 vCPUs (AMD EPYC, Intel Xeon).", "HSE06 levels in VASP, 4 runs (103 atoms): 147 to 207 s each on 16 vCPUs (AMD EPYC, Intel Xeon).", "r²SCAN optical spectrum in VASP, 4 runs (103 atoms): 450 to 649 s each on 16 vCPUs (AMD EPYC, Intel Xeon)."]}